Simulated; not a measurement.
{"formula": "LaRhCuP2", "space_group": "I-4m2", "property": "plasma frequency and Fermi velocity", "method": {"name": "r²SCAN", "program": "The DFT code and BoltzTraP2 26.3.1", "known_error": "In our tests on 28 metals, its plasma frequencies missed the measured ones by 13% in the median and were mostly too high, most of all in the magnets Fe and FeSn, at 1.7 and 2.6 times the measured."}, "notes": ["BoltzTraP2 interpolated the bands from 264 irreducible k-points. The sums over the Fermi surface are at 300 K, without spin–orbit coupling. The plasma frequency is Drude's, unscreened. All electrons are taken to have one mean free path λ, which isn't calculated. Correlations that make electrons heavier are left out."], "values": {"plasma_frequency_eV": 3.82, "rms_fermi_velocity_1e5_m_per_s": 5.56, "resistivity_times_mean_free_path_1e-16_ohm_m2": 19.0, "lowest_plasma_frequency_eV": 3.63, "highest_plasma_frequency_eV": 4.18, "resistivity_times_mean_free_path_along_best_axis_1e-16_ohm_m2": 16.0, "resistivity_times_mean_free_path_along_worst_axis_1e-16_ohm_m2": 21.0}, "structure": {"cell": {"a": 4.078, "c": 9.99}, "sites": [["La", "2a", 0, 0, 0], ["Rh", "2c", 0, 0.5, 0.25], ["Cu", "2d", 0, 0.5, 0.75], ["P", "4e", 0, 0, 0.378]], "relaxed_in": "r²SCAN", "starting_structure": "a calculated one from the Alexandria database"}, "ground_state": {"method": "r²SCAN", "program": "dft", "energy_above_hull_meV_per_atom": 60, "magnetic_order": "none"}, "notes_on_the_results": {"notes": ["The plasma frequency is 3.63 eV in the ab plane and 4.18 along c, with a root mean square of 3.82. On their own k-mesh, these sums have 0.30 states per eV and atom at the Fermi level.", "The resistivity times λ is 21.0 × 10⁻¹⁶ Ω m² in the ab plane and 16.0 along c, with a harmonic mean of 19.0."]}, "run_times": {"this_property": ["r²SCAN single point with band energies, 3 runs (5 atoms, 512 k-points): from 10 s (bands at 89 k-points) to 23 s (bands at 320 k-points) on 4 vCPUs (AMD EPYC), summing to 54 s.", "BoltzTraP2, band interpolation and Boltzmann transport, 2 runs (5 atoms, 3 bands): 5 s (89 irreducible k-points) and 5 s (264 irreducible k-points) on 4 vCPUs (Intel Xeon).", "Together these used 4.3 vCPU-minutes."]}}